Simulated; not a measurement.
{"material": "Fdd2 Y₃Ge₅(001) on Pm-3m YPd₃(100)", "family": "joints between two conductors", "design": {"substrate": "YPd3", "film": "Y3Ge5", "fit": 1}, "method": "One abrupt interface between two stoichiometric slabs in vacuum, at 0 K, with the film strained to the substrate. Indices are on the axes of each space group's standard setting. Each crystal was relaxed beforehand in r²SCAN+rVV10 in VASP. The learned potential PET-MAD ranked its faces and endings, and with D3 chose the arrangement, and but for magnetic metals and some other magnets set the film's thinning and inner displacements and each slab's far face, which DFT holds as they are. r²SCAN+rVV10 in our DFT code (PAW, 480 eV, dipole correction) relaxed up to 6 Å on each side of the interface, and the same atoms of each slab alone, for up to three pairs of endings. The values are those of the pair with the highest work of separation less the cost of its two cuts, which is the potential's less what the bare slabs gain in DFT.", "check_against_measurements": {"summary": "The works were compared with published values for 30 pairs. The 6 pairs of solid elements, whose values rest on estimated surface energies, were 0.27 J/m² off (root mean square), but the 24 of a metal on a carbide, nitride or boride, mostly measured as liquid drops and then raised by 28% (the median by which the solid metals' calculated surface energies exceed their liquids' measured surface tensions), were 1.3 J/m² too high on average, and their differences hardly beat predicting none (1.15 against 1.26 J/m²). The work functions of 41 faces, nearly all of elements, were 0.31 eV off, and 0.11 eV too low on average. Works between other compounds, and the distance, are unchecked. About a fifth of the library was added after this comparison: most of its magnets, ordered alloys and semimetals, every crystal of over 24 atoms, and those with Pr, Nd or a noble gas.", "properties": {"work of separation": {"bar": "missed, with an error in a change of 1.18 J/m², against a bar of 0.45 and 1.44 for predicting no change", "least_change_taken_as_resolved": "1.45 J/m²"}, "contact potential": {"bar": "missed, with an error in a change of 0.41 eV, against a bar of 0.30 and 0.82 for predicting no change", "least_change_taken_as_resolved": "0.45 eV"}}}, "warnings": ["Nothing tests how far the two crystals would react in time, or whether this interface could be grown. Other faces, endings or oxygen contents can give very different values."], "caution": "Some of these results are doubtful; see the notes after them.", "substrate": {"formula": "YPd3", "space_group": "Pm-3m", "lattice_lengths_A": [4.083, 4.083, 4.083], "face": "(100)", "cells_in_the_ending": 1, "outer_planes_before_relaxing": "Pd₂, YPd at 2.0 Å", "on_the_relaxed_bare_face": "each element's outermost atom lies at a depth of 0.0 Å for Pd and 2.0 Å for Y", "bare_work_function_eV": 4.81}, "film": {"formula": "Y3Ge5", "space_group": "Fdd2", "lattice_lengths_A": [5.744, 17.311, 13.691], "face": "(001)", "cells_in_the_ending": 1, "outer_planes_before_relaxing": "Ge₂, Ge at 0.5 Å, Y₃ at 1.4 Å, Ge₂ at 2.5 Å", "on_the_relaxed_bare_face": "each element's outermost atom lies at a depth of 0.0 Å for Ge and 1.2 Å for Y", "note": "The lattice lengths are the unstrained crystal's, and the bare levels the strained film's.", "bare_work_function_eV": 4.43}, "fit": "1 cell of Y₃Ge₅(001) on 3 of YPd₃(100), with [100] along [011], in 50.0 Å² and 68 atoms; the film is strained by +0.5% and +0.1% in the plane and −0.1% along its normal", "values": {"work_of_separation_J_per_m2": 3.94, "shortest_distance_across_A": 2.43, "contact_potential_eV": -0.37}, "standard_errors": {}, "definitions": {"work_of_separation_J_per_m2": "The energy to part the interface into two relaxed slabs, with the film still strained.", "shortest_distance_across_A": "The shortest distance between an atom of the substrate and one of the film.", "contact_potential_eV": "The film's work function less the substrate's, on the bare faces that join."}, "search": ["the learned potential PET-MAD, with D3's dispersion, relaxed 32 placings of 2 pairs of endings, and has a work of separation of 3.97 J/m² for this one", "YPd₃ ends, before relaxing and in one cell of its face, in Pd₂, YPd at 2.0 Å", "Y₃Ge₅ ends, before relaxing and in one cell of its face, in Ge₂, Ge at 0.5 Å, Y₃ at 1.4 Å, Ge₂ at 2.5 Å"], "other_endings": ["in the same DFT with YPd₃ ending in YPd, Pd₂ at 2.0 Å, which ranks 1.26 J/m² behind: contact potential +0.77 eV and work of separation 2.66 J/m², with a bare work function of 3.67 eV for YPd₃ and Ge–Pd nearest across (its joined cell's furthest atom, of Ge, moved 0.54 Å; less sure, for a rearranged bare slab)"], "bonding": "shortest distance across 2.43 Å (Ge–Pd, the film's atom first); contacts within 1.17 times their covalent radii and 0.7 Å of both atoms' shortest: Ge–Pd 24.0 per nm² at 2.43–2.51 Å", "structure": {"cell_A": [[4.083, 4.083, 0.0], [-8.166, 4.083, 0.0], [0.0, 0.0, 38.4]], "symbols": "Y Pd Pd Pd Y Pd Pd Pd Y Pd Pd Pd Y Pd Pd Pd Y Pd Pd Pd Y Pd Pd Pd Y Pd Pd Pd Y Pd Pd Pd Y Pd Pd Pd Ge Ge Y Y Y Ge Ge Ge Ge Ge Y Y Y Ge Ge Ge Ge Ge Y Y Y Ge Ge Ge Ge Ge Y Y Y Ge Ge Ge", "substrate_atoms": 36, "positions_from_the_learned_potential_A": [[-4.08, 4.09, 7.09], [-2.04, 6.12, 7.33], [-4.08, 6.13, 9.17], [-2.04, 4.08, 9.17], [-4.09, 4.08, 11.24], [-2.04, 6.13, 11.24], [-4.08, 6.12, 13.27], [-2.05, 4.09, 13.27], [-4.08, 4.08, 15.3], [-2.04, 6.13, 15.3], [-4.03, 6.13, 17.41], [-2.04, 4.13, 17.42], [0.0, 0.0, 7.09], [2.04, 2.04, 7.33], [-0.0, 2.04, 9.17], [-6.13, 4.08, 9.17], [4.08, 4.08, 11.24], [2.04, 2.04, 11.24], [0.0, 2.04, 13.27], [-6.12, 4.08, 13.27], [-4.07, 8.16, 15.27], [-6.12, 6.12, 15.3], [-0.0, 2.04, 17.37], [-6.13, 4.03, 17.42], [0.0, 4.09, 7.09], [-2.04, 2.04, 7.33], [-4.08, 2.04, 9.17], [2.04, 4.08, 9.17], [-0.0, 4.08, 11.24], [-2.04, 2.04, 11.24], [-4.08, 2.05, 13.27], [2.04, 4.08, 13.27], [-0.01, 4.1, 15.27], [-2.04, 2.05, 15.3], [-0.05, 6.12, 17.41], [2.04, 4.08, 17.35], [-6.24, 4.18, 31.31], [-1.94, 3.98, 31.31], [-4.0, 6.09, 30.28], [-0.1, 6.15, 30.27], [-0.01, 2.04, 30.07], [2.03, 4.08, 29.42], [-5.91, 4.09, 28.88], [-2.27, 4.07, 28.88], [0.02, 4.18, 27.82], [-4.12, 8.06, 27.82], [-2.09, 2.02, 26.76], [-6.09, 6.14, 26.76], [-2.05, 6.12, 26.66], [-4.09, 4.08, 25.84], [-0.01, 3.55, 25.34], [0.0, 0.53, 25.34], [-4.13, 6.18, 24.41], [0.04, 6.06, 24.41], [-6.07, 4.13, 23.36], [-2.11, 4.04, 23.36], [2.04, 4.08, 23.26], [-0.0, 2.04, 22.47], [-3.52, 6.14, 21.91], [-0.58, 6.11, 21.91], [-2.12, 2.08, 21.1], [-6.07, 6.08, 21.1], [0.02, 4.03, 19.9], [-0.02, 0.05, 19.91], [-4.08, 4.08, 19.85], [-2.04, 6.12, 18.99], [-2.06, 2.04, 18.67], [-6.11, 6.12, 18.67]], "relaxed_positions_A": [[-4.08, 4.09, 7.09], [-2.04, 6.12, 7.33], [-4.08, 6.13, 9.17], [-2.04, 4.08, 9.17], [-4.09, 4.08, 11.24], [-2.04, 6.13, 11.24], [-4.08, 6.12, 13.28], [-2.05, 4.08, 13.27], [-4.08, 4.08, 15.28], [-2.04, 6.12, 15.31], [-4.04, 6.13, 17.38], [-2.04, 4.13, 17.39], [0.0, 0.0, 7.09], [2.04, 2.04, 7.33], [-0.0, 2.04, 9.17], [-6.13, 4.08, 9.17], [4.08, 4.08, 11.24], [2.04, 2.04, 11.24], [-0.0, 2.04, 13.28], [-6.12, 4.09, 13.27], [-4.08, 8.16, 15.25], [-6.13, 6.12, 15.31], [-0.0, 2.04, 17.34], [-6.13, 4.03, 17.39], [0.0, 4.09, 7.09], [-2.04, 2.04, 7.33], [-4.08, 2.04, 9.17], [2.04, 4.08, 9.17], [-0.0, 4.08, 11.24], [-2.04, 2.04, 11.24], [-4.09, 2.04, 13.28], [2.04, 4.08, 13.27], [-0.01, 4.09, 15.25], [-2.04, 2.04, 15.31], [-0.05, 6.12, 17.38], [2.04, 4.08, 17.34], [-6.23, 4.18, 31.34], [-1.94, 3.98, 31.33], [-4.0, 6.09, 30.3], [-0.1, 6.15, 30.3], [-0.01, 2.04, 30.09], [2.04, 4.08, 29.44], [-5.91, 4.09, 28.91], [-2.27, 4.07, 28.9], [0.02, 4.18, 27.84], [-4.12, 8.07, 27.85], [-2.08, 2.02, 26.78], [-6.09, 6.14, 26.78], [-2.05, 6.12, 26.68], [-4.09, 4.08, 25.87], [-0.01, 3.55, 25.36], [0.0, 0.53, 25.36], [-4.12, 6.18, 24.43], [0.04, 6.06, 24.43], [-6.06, 4.14, 23.37], [-2.11, 4.03, 23.37], [2.04, 4.08, 23.27], [-0.0, 2.04, 22.46], [-3.5, 6.16, 21.91], [-0.6, 6.09, 21.91], [-2.13, 2.08, 21.11], [-6.05, 6.08, 21.11], [0.03, 4.03, 19.89], [-0.03, 0.06, 19.89], [-4.09, 4.08, 19.83], [-2.04, 6.12, 18.92], [-2.06, 2.05, 18.65], [-6.11, 6.12, 18.65]], "largest_force_eV_per_A": 0.018}, "notes_on_the_results": {"warnings": ["Alone, the slab of Y₃Ge₅ has rearranged, moving an atom of Ge by 1.3 Å. Its bare levels are that slab's, and the work is measured against it."]}, "run_times": ["structure search with the learned potential PET-MAD and D3 (68 atoms): 90 s on 16 vCPUs (Intel Xeon).", "r²SCAN+rVV10 relaxation of a slab in our DFT code, 5 runs (32 to 68 atoms): 57 to 178 s each on 16 vCPUs (Intel Xeon).", "r²SCAN+rVV10 single point of a slab in our DFT code, 5 runs (32 to 68 atoms): 27 to 352 s each on 16 vCPUs (Intel Xeon)."]}